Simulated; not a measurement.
{"formula": "CuCo3(PO4)4", "space_group": "Pm", "property": "altermagnetism and spin splitting", "method": {"name": "r²SCAN+U (U = 3 eV on Cu and 2.3 eV on Co)", "program": "dft", "known_error": "Its classing of a given order agreed with a second analysis for all 137 antiferromagnets in our tests, so it is as sure as the calculated order and structure."}, "notes": ["These values belong to the calculated collinear order, which may well not be the real one, and another order would have others.", "The remaining notes are on the crystal's structure and ground state.", "In our tests on oxides, the gap in r²SCAN with a U missed measured ones by 0.5 eV on average, and was about as often too wide as too narrow.", "r²SCAN+U can choose the wrong magnetic order, or give one to a crystal that really has none."], "caution": "The crystal's structure or ground state is in some doubt; see the notes after the results.", "values": {"is_altermagnet": false, "largest_spin_moment_within_a_sphere_μB": 3.01}, "structure": {"cell": {"a": 4.774, "b": 5.816, "c": 9.813, "beta": 93.03}, "sites": [["Cu", "1a", -0.0187, 0, 0.0048], ["Co", "1a", 0.2897, 0, 0.5224], ["Co", "1b", 0.4162, 0.5, 0.0945], ["Co", "1b", 0.7734, 0.5, 0.5954], ["P", "1a", 0.4593, 0, 0.2069], ["P", "1a", 0.7748, 0, 0.7069], ["P", "1b", 0.2472, 0.5, 0.4059], ["P", "1b", 0.9308, 0.5, 0.9047], ["O", "1a", 0.0856, 0, 0.6889], ["O", "1a", 0.1375, 0, 0.1767], ["O", "1a", 0.505, 0, 0.3611], ["O", "1a", 0.7233, 0, 0.86], ["O", "1b", 0.1836, 0.5, 0.2536], ["O", "1b", 0.5678, 0.5, 0.43], ["O", "1b", 0.6214, 0.5, 0.9231], ["O", "1b", 1.0012, 0.5, 0.7542], ["O", "2c", 0.0979, 0.3025, 0.981], ["O", "2c", 0.1098, 0.2923, 0.478], ["O", "2c", 0.5896, 0.2134, 0.1416], ["O", "2c", 0.6108, 0.2024, 0.6338]], "relaxed_in": "r²SCAN+U (U = 3 eV on Cu and 2.3 eV on Co)", "starting_structure": "a calculated one from the Alexandria database"}, "ground_state": {"method": "r²SCAN+U", "program": "dft", "energy_above_hull_meV_per_atom": 96, "magnetic_order": "antiferromagnetic", "kind_of_order_is_decided_in_this_method": false}, "notes_on_the_results": {"notes": ["In the calculated order, spins are opposed in half of the Co1–Co3 pairs at 3.76 Å and in half at 3.90 Å. An element's sites are numbered as they come in the structure. The real crystal's pattern can be another.", "It isn't an altermagnet, since a translation takes one spin's atoms to the other's, which makes the two spins' bands the same at every k-point. None of the orders that were searched is one.", "The remaining notes are on the crystal's structure and ground state.", "Started from a learned potential's guess instead, DFT relaxes the crystal into another form, with space group Pm and 11.42 Å³ per atom, which is 12 meV per atom lower, and which the energy above the hull doesn't count.", "In its magnetic order, a distortion strains the crystal by up to 0.2% and shifts atoms by up to 0.02 Å, which is averaged out in the structure that is given."]}}